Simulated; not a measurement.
{"formula": "Nb7P4", "space_group": "C2/m", "property": "optical response and colour of a metal", "method": {"name": "r²SCAN", "program": "dft", "known_error": "In our tests on 21 metals, its reflectance near 633 nm missed the measured one by 4 percentage points in the median, but by 19 to 28 in copper, TiN and AuAl₂, and in an earlier test by 38 in VN."}, "notes": ["The spectrum is that of independent particles, without local fields or spin–orbit coupling. The free electrons' damping isn't calculated, but taken as 0.1 eV. The transitions between bands are smeared by 0.1 eV, and their lifetimes, which would smooth peaks and dips, are left out.", "A reflectance is a flat surface's at normal incidence, and the colour is that of its mirror reflection in daylight. They and ε are means over polarisations. The film is free-standing and has that mean ε, and the sunlight is AM1.5G. The sphere is far smaller than the wavelength, and a value for a range is a mean over photon energy.", "The lowest plasmon is taken as the first energy at which ε₁ rises through zero with an ε₂ under 2, or under 5 if that zero is sharp. The strongest peak of energy loss can lie far higher. Over 8 eV ε₁ often grazes zero, so the plasmon can be many eV wide, and another zero could have counted. Its energy hasn't been tested against measurement."], "values": {"unscreened_plasma_energy_of_free_electrons_eV": 2.69, "least_unscreened_plasma_energy_over_polarisations_eV": 2.49, "polarisation_of_plasmon_and_onset": "in the direction in which the crystal conducts best", "lowest_plasmon_eV": 21.71, "interband_onset_eV": null, "reflectance_percent": {"450 nm": 52, "550 nm": 55, "633 nm": 56, "650 nm": 56}, "permittivity_at_633_nm": {"ε1": 0.54, "ε2": 23}, "interband_ε2": {"0.5 eV": 113, "0.75 eV": 69, "1 eV": 48, "1.25 eV": 35, "1.5 eV": 29, "2 eV": 23, "3 eV": 17, "5 eV": 11}, "colour_CIELAB": {"L*": 79, "a*": 0, "b*": 2, "C*": 2}, "sunlight_absorbed_by_an_opaque_piece_percent": 39, "daylight_through_a_10_nm_film_percent": 20, "width_of_hyperbolic_range_eV": 0.0, "absorption_of_a_small_sphere_in_water_um2_per_um3": {"400 to 700 nm": 13, "700 to 1350 nm": 4.5}, "mean_interband_ε2_from_800_to_2500_nm": 54}, "structure": {"cell": {"a": 14.994, "b": 3.451, "c": 13.877, "beta": 104.83}, "sites": [["Nb", "2a", 0, 0, 0], ["Nb", "2d", 0, 0.5, 0.5], ["Nb", "4i", 0.0035, 0, 0.6652], ["Nb", "4i", 0.175, 0, 0.5408], ["Nb", "4i", 0.1951, 0, 0.3119], ["Nb", "4i", 0.2096, 0, 0.8], ["Nb", "4i", 0.3375, 0, 0.0276], ["Nb", "4i", 0.4314, 0, 0.8276], ["P", "4i", 0.0641, 0, 0.8494], ["P", "4i", 0.1741, 0, 0.1123], ["P", "4i", 0.3694, 0, 0.3358], ["P", "4i", 0.3737, 0, 0.602]], "relaxed_in": "r²SCAN", "starting_structure": "a measured one from the Crystallography Open Database"}, "ground_state": {"method": "r²SCAN", "program": "dft", "energy_above_hull_meV_per_atom": 0, "magnetic_order": "none"}, "notes_on_the_results": {"notes": ["The free electrons' plasma energy is 2.69 eV (3.0 at 28° from a, 2.5 at 13° from c and 2.5 along b). The plasmon is given for light polarised in the direction in which the crystal conducts best. That polarisation's ε₁ first rises through zero at 1.70 eV, but with an ε₂ of 25 that is too damped to count as a plasmon. The lowest zero that is sharp, or has little loss, is the plasmon at 21.71 eV.", "For light polarised in the direction in which the crystal conducts best, the ε₂ of the transitions between bands is already over 1 at 0.3 eV, the lowest energy that is looked at, so no onset is given. A clear window, in which it stays under 1 just above the plasmon, is looked for only where the plasmon lies under 5 eV.", "At 633 nm, by axis, ε is −2.6 + 23i along b, 1.3 + 24i along a and 2.9 + 23i perpendicular to the ab plane. Depending on the polarisation, the reflectance runs from 54 to 58%, a contrast of 4 points.", "The absorption of a small sphere of it in water has no strong, clear peak between 0.5 and 5 eV, but rises to 45 μm² per μm³ by 5 eV. The sphere's plasmon needs ε₁ near −3.5 and a small ε₂.", "From 1.40 eV to 4.73 eV, ε₁ is negative for one polarisation and positive for another, and that is the widest of several such stretches. But to count as hyperbolic it has to be larger in size than ε₂ in both, and no such range is 0.05 eV wide. Within that stretch it comes nearest at 2.16 eV, where ε is −2.6 + 21i along b and 4.1 + 22i at 9° from c."]}, "run_times": {"this_property": ["r²SCAN single point with independent-particle optics (22 atoms, 225 k-points, 174 empty bands): 39 min on 16 vCPUs (AMD EPYC)."]}}